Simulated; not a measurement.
{"formula": "CaLaIn2", "space_group": "P4/mmm", "property": "plasma frequency and Fermi velocity", "method": {"name": "r²SCAN", "program": "The DFT code and BoltzTraP2 26.3.1", "known_error": "In our tests on 28 metals, its plasma frequencies missed the measured ones by 13% in the median and were mostly too high, most of all in the magnets Fe and FeSn, at 1.7 and 2.6 times the measured."}, "notes": ["BoltzTraP2 interpolated the bands from 5074 irreducible k-points. The sums over the Fermi surface are at 300 K, without spin–orbit coupling. The plasma frequency is Drude's, unscreened. All electrons are taken to have one mean free path λ, which isn't calculated. Correlations that make electrons heavier are left out."], "structure": {"cell": {"a": 5.481, "c": 4}, "sites": [["Ca", "1a", 0, 0, 0], ["La", "1c", 0.5, 0.5, 0], ["In", "2e", 0, 0.5, 0.5]], "relaxed_in": "r²SCAN", "starting_structure": "a calculated one from the Alexandria database"}, "values": {"plasma_frequency_eV": 4.07, "rms_fermi_velocity_1e5_m_per_s": 6.04, "resistivity_times_mean_free_path_1e-16_ohm_m2": 18.9, "lowest_plasma_frequency_eV": 3.73, "highest_plasma_frequency_eV": 4.67, "resistivity_times_mean_free_path_along_best_axis_1e-16_ohm_m2": 14.4, "resistivity_times_mean_free_path_along_worst_axis_1e-16_ohm_m2": 22.4}, "ground_state": {"method": "r²SCAN", "program": "dft", "energy_above_hull_meV_per_atom": 18, "magnetic_order": "none"}, "notes_on_the_results": {"notes": ["The plasma frequency is 3.73 eV in the ab plane and 4.67 along c, with a root mean square of 4.07. On their own k-mesh, these sums have 0.52 states per eV and atom at the Fermi level.", "The resistivity times λ is 22.4 × 10⁻¹⁶ Ω m² in the ab plane and 14.4 along c, with a harmonic mean of 18.9.", "The remaining notes are on the crystal's structure and ground state.", "The crystal's relaxation began in space group Cmmm with 4 atoms in the primitive cell, and ended within 0.03 Å of the higher symmetry of space group P4/mmm.", "Another structure of this formula, one built by analogy with a form of CaCeIn₂, in space group Fm-3m, lies 11 meV per atom below the crystal."]}, "run_times": {"this_property": ["r²SCAN single point with band energies, 6 runs (4 atoms, 350 k-points): from 13 s (bands at 111 k-points) to 34 s (bands at 320 k-points) on 4 vCPUs (Intel Xeon), summing to 1.9 min.", "r²SCAN single point with band energies, 4 runs (4 atoms, 350 k-points): from 7 s to 25 s (both of those: bands at 2,537 k-points) on 16 vCPUs, summing to 59 s.", "BoltzTraP2, band interpolation and Boltzmann transport, 4 runs (4 atoms, 4 bands): from 7 s (258 irreducible k-points) to 25 s (1,812 irreducible k-points) on 4 vCPUs (Intel Xeon), summing to 52 s.", "BoltzTraP2, band interpolation and Boltzmann transport (4 atoms, 4 bands, 5,074 irreducible k-points): 75 s on 32 vCPUs (Intel Xeon).", "Together these used 67 vCPU-minutes."]}}